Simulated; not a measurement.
{"formula": "C15H10N2O2S", "space_group": "Cc", "property": "electric field gradients and quadrupole couplings", "method": {"name": "r²SCAN+rVV10", "program": "dft", "known_error": "In our tests on 74 crystals, 83 quadrupole couplings of various elements lay typically 10% from the measured ones, and within 25% four times in five, though small ones can be far off."}, "notes": ["The gradients are for atoms at rest. Vzz is the tensor's principal value of largest size. A coupling is the size of eQVzz/h, for the isotope's tabulated quadrupole moment Q (Stone, IAEA, INDC(NDS)-0833, 2021). A site's number counts its element's sites in the structure's order.", "Our tests had no ²H, and no ¹⁴N in a molecule. Where water or a CH₃, NH₃ or NH₄ group turns, a measured coupling is an average, and can be far smaller.", "The remaining notes are on the crystal's structure and ground state.", "In a crystal of molecules, the gap in r²SCAN+rVV10 was typically 35 to 45% narrower than by G₀W₀ in our tests."], "caution": "Some of these results are doubtful; see the notes after them.", "values": {"sites": {"C1": {"Vzz_1e21_V_per_m2": 4.01, "asymmetry": 0.86}, "C2": {"Vzz_1e21_V_per_m2": 2.62, "asymmetry": 0.35}, "C3": {"Vzz_1e21_V_per_m2": 2.55, "asymmetry": 0.13}, "C4": {"Vzz_1e21_V_per_m2": 3.19, "asymmetry": 0.05}, "C5": {"Vzz_1e21_V_per_m2": 3.56, "asymmetry": 0.04}, "C6": {"Vzz_1e21_V_per_m2": -1.55, "asymmetry": 0.86}, "C7": {"Vzz_1e21_V_per_m2": 3.45, "asymmetry": 0.15}, "C8": {"Vzz_1e21_V_per_m2": 2.78, "asymmetry": 0.12}, "C9": {"Vzz_1e21_V_per_m2": -2.3, "asymmetry": 0.48}, "C10": {"Vzz_1e21_V_per_m2": 2.46, "asymmetry": 0.29}, "C11": {"Vzz_1e21_V_per_m2": 2.1, "asymmetry": 0.7}, "C12": {"Vzz_1e21_V_per_m2": 2.67, "asymmetry": 0.59}, "C13": {"Vzz_1e21_V_per_m2": -2.5, "asymmetry": 0.4}, "C14": {"Vzz_1e21_V_per_m2": 2.98, "asymmetry": 0.01}, "C15": {"Vzz_1e21_V_per_m2": -3.56, "asymmetry": 0.8}, "H1": {"Vzz_1e21_V_per_m2": 2.87, "asymmetry": 0.06, "isotope": "2H", "quadrupole_coupling_size_MHz": 0.198, "highest_NQR_line_MHz": 0.151}, "H2": {"Vzz_1e21_V_per_m2": 2.91, "asymmetry": 0.05, "isotope": "2H", "quadrupole_coupling_size_MHz": 0.201, "highest_NQR_line_MHz": 0.154}, "H3": {"Vzz_1e21_V_per_m2": 3.09, "asymmetry": 0.24, "isotope": "2H", "quadrupole_coupling_size_MHz": 0.214, "highest_NQR_line_MHz": 0.173}, "H4": {"Vzz_1e21_V_per_m2": 2.93, "asymmetry": 0.06, "isotope": "2H", "quadrupole_coupling_size_MHz": 0.202, "highest_NQR_line_MHz": 0.155}, "H5": {"Vzz_1e21_V_per_m2": 2.83, "asymmetry": 0.05, "isotope": "2H", "quadrupole_coupling_size_MHz": 0.195, "highest_NQR_line_MHz": 0.149}, "H6": {"Vzz_1e21_V_per_m2": 2.86, "asymmetry": 0.04, "isotope": "2H", "quadrupole_coupling_size_MHz": 0.197, "highest_NQR_line_MHz": 0.15}, "H7": {"Vzz_1e21_V_per_m2": 2.86, "asymmetry": 0.07, "isotope": "2H", "quadrupole_coupling_size_MHz": 0.198, "highest_NQR_line_MHz": 0.152}, "H8": {"Vzz_1e21_V_per_m2": 2.85, "asymmetry": 0.06, "isotope": "2H", "quadrupole_coupling_size_MHz": 0.197, "highest_NQR_line_MHz": 0.151}, "H9": {"Vzz_1e21_V_per_m2": 2.63, "asymmetry": 0.05, "isotope": "2H", "quadrupole_coupling_size_MHz": 0.182, "highest_NQR_line_MHz": 0.138}, "H10": {"Vzz_1e21_V_per_m2": 2.83, "asymmetry": 0.06, "isotope": "2H", "quadrupole_coupling_size_MHz": 0.195, "highest_NQR_line_MHz": 0.149}, "O1": {"Vzz_1e21_V_per_m2": 14.5, "asymmetry": 0.57, "isotope": "17O", "quadrupole_coupling_size_MHz": 8.95, "highest_NQR_line_MHz": 2.54}, "O2": {"Vzz_1e21_V_per_m2": -14.4, "asymmetry": 0.06, "isotope": "17O", "quadrupole_coupling_size_MHz": 8.91, "highest_NQR_line_MHz": 2.67}, "N1": {"Vzz_1e21_V_per_m2": -9.3, "asymmetry": 0.35, "Vzz_axis": "at 78° to the line to its nearest atom, an H", "isotope": "14N", "quadrupole_coupling_size_MHz": 4.6, "highest_NQR_line_MHz": 3.85}, "N2": {"Vzz_1e21_V_per_m2": -6.07, "asymmetry": 0.58, "Vzz_axis": "at 55° to its shortest bond (to C)", "isotope": "14N", "quadrupole_coupling_size_MHz": 3.0, "highest_NQR_line_MHz": 2.69}, "S": {"Vzz_1e21_V_per_m2": 17.8, "asymmetry": 0.93, "isotope": "33S", "quadrupole_coupling_size_MHz": 29.9, "highest_NQR_line_MHz": 16.9}}}, "structure": {"cell": {"a": 10.568, "b": 15.269, "c": 8.41, "beta": 109.67}, "sites": [["C", "4a", 0, -0.0027, 0], ["C", "4a", 0.016, 0.2913, 0.3681], ["C", "4a", 0.0451, 0.2818, 0.5413], ["C", "4a", 0.1817, 0.4092, 0.0791], ["C", "4a", 0.1938, 0.4998, 0.5971], ["C", "4a", 0.2074, 0.0797, 0.6001], ["C", "4a", 0.2707, 0.3535, 0.194], ["C", "4a", 0.2957, 0.4619, 0.7307], ["C", "4a", 0.3194, 0.1215, 0.8604], ["C", "4a", 0.3509, 0.1318, 0.0343], ["C", "4a", 0.3715, 0.3918, 0.3275], ["C", "4a", 0.3836, 0.482, 0.345], ["C", "4a", 0.403, 0.1601, 0.7792], ["C", "4a", 0.4636, 0.1802, 0.1231], ["C", "4a", 0.4786, 0.3513, 0.4684], ["H", "4a", 0.0777, 0.2609, 0.3038], ["H", "4a", 0.1014, 0.3817, 0.9744], ["H", "4a", 0.131, 0.0239, 0.3671], ["H", "4a", 0.1322, 0.2441, 0.6138], ["H", "4a", 0.1226, 0.458, 0.5056], ["H", "4a", 0.2609, 0.2831, 0.1798], ["H", "4a", 0.2861, 0.1035, 0.0968], ["H", "4a", 0.3052, 0.3913, 0.7448], ["H", "4a", 0.4721, 0.461, 0.0948], ["H", "4a", 0.4868, 0.191, 0.2571], ["O", "4a", 0.0464, 0.0838, 0.0736], ["O", "4a", 0.5099, 0.2754, 0.498], ["N", "4a", 0.1057, 0.0475, 0.4661], ["N", "4a", 0.21, 0.0757, 0.756], ["S", "4a", 0.3381, 0.1373, 0.5633]], "relaxed_in": "r²SCAN+rVV10", "starting_structure": "a measured one from the Crystallography Open Database"}, "ground_state": {"method": "r²SCAN+rVV10", "program": "dft", "energy_above_hull_meV_per_atom": 220, "magnetic_order": "none"}, "notes_on_the_results": {"notes": ["By Löwdin's projections, N1's p orbital along the axis of Vzz holds 1.65 electrons, and the two across it 1.21 each on average; N2's p orbital along the axis of Vzz holds 1.54 electrons, and the two across it 1.22 each on average. These counts move charge from anions to cations, so they compare only between sites with like neighbours, and to about 0.03 electron. In our tests such counts followed large changes of a gradient, but not always those of about 10%.", "Where the asymmetry is near 1, Vzz's sign and axis say little.", "The remaining notes are on the crystal's structure and ground state.", "Its volume ends 6% smaller than in the measured structure from which it began. The calculation leaves out thermal and zero-point expansion."]}, "run_times": {"this_property": ["r²SCAN+rVV10 single point with electric field gradients (60 atoms, 80 k-points): 33 s on 16 vCPUs (AMD EPYC).", "r²SCAN+rVV10 single point (60 atoms, 80 k-points): 51 s on 16 vCPUs (AMD EPYC).", "Together these used 22 vCPU-minutes."]}}